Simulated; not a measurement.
{"formula": "BaSiO3", "space_group": "R-3m", "property": "point defect", "of": {"defect": "La on Ba's site", "site": ["Ba", "6c", 0, 0, 0.2135]}, "method": {"name": "HSE06 supercell at one k-point, with the atoms held where r²SCAN left them after a search in PBEsol, and corrected for its size", "program": "VASP 6.6.1, with our DFT code for the band gap and the permittivities, and pydefect 0.10.1 for the correction"}, "notes": ["VASP then ran HSE06 on four of the defect's structures and on the perfect cell, with the atoms held. Those are the states that were stable in r²SCAN or might become so, with any other spin that lay lowest in PBEsol but that neither of the two could hold, and the hybrid hasn't tested any other charge. The valence-band top is the perfect cell's highest level, moved by r²SCAN's step from its k-point to the true top, and the gap of 5.3 eV is HSE06's by our DFT code.", "Where La has a partly filled d or f shell, its levels are less sure, since its structures and spins come from semilocal functionals, and a hybrid too can misplace such a shell.", "This La has its usual valence at a charge of +1, so at −1 the last electrons may be trapped on the host's atoms beside it. Only the nearest neighbours are listed, so longer bonds may be left out.", "The remaining notes are on the crystal's structure and ground state.", "A real form can lie above another if it is made at high pressure or temperature. DFT can also misrank two forms, as r²SCAN puts rutile above anatase, and hcp Co above bcc.", "The gap in r²SCAN is typically 20 to 30% too narrow, by our tests."], "caution": "Some of these results are doubtful; see the notes after them.", "values": {"host_band_gap_eV": 5.31, "stable_charges": null, "transition_levels": [{"charges": "+1/-1", "above_valence_band_eV": null, "below_conduction_band_eV": null}]}, "structure": {"cell": {"a": 5.552, "c": 19.967}, "sites": [["Ba", "3a", 0, 0, 0], ["Ba", "6c", 0, 0, 0.2135], ["Si", "3b", 0, 0, 0.5], ["Si", "6c", 0, 0, 0.3806], ["O", "9e", 0.5, 0, 0], ["O", "18h", 0.1413, 0.8587, 0.5583]], "relaxed_in": "r²SCAN", "starting_structure": "a calculated one from the Materials Project"}, "ground_state": {"method": "r²SCAN", "program": "our DFT code", "energy_above_hull_meV_per_atom": 256, "magnetic_order": "none"}, "notes_on_the_results": {"notes": ["Charges from +1 to −1 were calculated, in a supercell of 90 atoms whose images lie 10.8 Å apart. There, at one mean-value k-point, away from Γ, VASP relaxed ten defect structures with PBEsol, and then, with r²SCAN, the best at each charge that the defect held. A relaxation stops, often at its first step in the second functional, once it is predicted to gain under 4 meV more in the first or 8 meV in the second, and that gain is counted. One that runs out of steps may have up to 50 meV left. The size correction (after Kumagai and Oba) uses a static permittivity of 17 to 27 by axis. Of two sites it is on the one that is lowest at a charge of +1, by 0.09 eV in PBEsol. Its other charges were started only there, and on another site its levels may differ.", "The study in r²SCAN has these doubts. At a charge of −1, but for the move of the conduction-band bottom to HSE06's, electrons are bound hardly more deeply than in the perfect crystal, if at all, and may lie on the host. So that charge isn't counted. Whether a charge more negative than +1 is stable isn't known, since that turns on an energy that this method can't give. The hybrid ran only on its structures, so a level beside a charge of −1 isn't settled here either.", "As the Fermi level rises through the gap, the defect's charge seems to go from +1 to −1. (+1/−1) isn't settled, and came out 4.08 eV above the valence-band top and 1.23 eV below the conduction-band bottom. It takes more than one electron at once (negative U), and there the charge 0 lies 0.37 eV higher.", "Counting from the valence-band top, the study from r²SCAN's energies, in the same gap, has (+1/−1) at 4.25 eV. Not all of that study's levels are settled.", "At a charge of +1, it has 12 O at 2.70 to 2.79 Å and 4 Si at 3.30 Å, where Ba had 12 O at 2.80 to 2.88 Å and 4 Si at 3.34 Å. At a charge of −1, it has 10 O at 2.29 to 2.76 Å and 4 Si at 3.26 to 3.40 Å, where Ba had 12 O at 2.80 to 2.88 Å and 4 Si at 3.34 Å (of which 2 O are now 3.19 Å away), and one O atom has moved 0.9 Å towards the defect's site.", "HSE06 often makes so wide a gap too narrow, by a few tenths of an eV or, in the widest, by over 2 eV, so levels may lie further from one edge or both than is given, and one just inside the true gap may be missed.", "The remaining notes are on the crystal's structure and ground state.", "The crystal lies 256 meV per atom above another structure of this formula, one from the Materials Project in space group C2/c."], "on_the_method": {"known_error": "Twenty donors' levels were 0.13 eV from measured ones on average, but the eight deeper than 0.1 eV were 0.3 off and the worst 1.2."}}, "run_times": {"this_property": ["Our DFT code, r²SCAN single point (15 atoms, 4×4×4 k-mesh): 9 s on 4 vCPUs (AMD EPYC).", "Our DFT code, HSE06 single point with band energies (15 atoms, 36 k-points, bands at 1 k-point): 25 s on 16 vCPUs (AMD EPYC).", "Our DFT code, r²SCAN single point with band energies (15 atoms, 128 k-points, bands at 4 k-points): 8 s on 4 vCPUs (AMD EPYC).", "Our DFT code, r²SCAN DFPT Γ-point phonons, permittivity and Born charges with their ground state (15 atoms, 4×4×4 k-mesh, further k-points of its own for the field's response): 27 s on 16 vCPUs (AMD EPYC).", "pydefect, finite-size charge corrections, 19 runs: 2 to 3 s each on 4 vCPUs, summing to 47 s.", "Its runs, timed or not, include those on the perfect crystal, and the semilocal search for the defect's structures."]}}